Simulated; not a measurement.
{"material": "amorphous Si₃₁In₁₁Te₅₈", "family": "selector and phase-change alloys", "design": {"base": "Te", "second": "In", "second_percent": 11, "third": "Si", "third_percent": 31, "fourth": null, "fourth_percent": 0}, "nominal_atomic_percent": {"In": 11.0, "Si": 31.0, "Te": 58.0}, "method": "One cell of this glass, which learned potentials quenched from the melt and DFT then relaxed. One cell's values scatter about the glass's. The melts were cooled under a load, which was chosen to bring six trial glasses near their measured densities. So fast a quench leaves more disorder than a real glass has, and the composition may really crystallise or unmix. VASP then calculated the cells in r²SCAN+rVV10 at one k-point, without spin. A cell counts as relaxed if no force is over 0.15 eV/Å. A learned potential proposes how the ions follow a strain or a field, and directions in which it slides are pinned. That can leave one cell's modulus a fifth too high. The moduli are Voigt's averages, an upper bound. Neighbours are counted within 0.4 Å of the sum of their covalent radii but not across four-membered rings, and their means are over the atoms. The mean bond length averages each kind of bond's median. The formation energy is from the elements' crystals and molecules, whose runs had their own cutoff and k-meshes, with no correction. The electrons' responses are plain r²SCAN's. The spectrum is of independent electrons on a finer mesh, with the empty bands raised by HSE06's shift. Tauc's line is fitted where α is 100,000 to 400,000 per cm. The index is at 1550 nm, from that spectrum alone. The index leaves out the defects' absorption, below the Tauc gap or under 0.25 eV in r²SCAN. A nearly gapless cell's index can be a fifth from the others'.", "check_against_measurements": {"summary": "Against measurements on chalcogenide films and glasses, this method's mean error, and its root-mean-square error in a change, were: density 3% low and 4% (32 cases, and 1 with no value); Young's modulus 14% low and 20% (32 cases); index 7% high and 11% (18 cases); dielectric constant κ 4% high and 24% (8 cases, and 2 with no value); Tauc gap 22% low and 29% (27 cases). Over amorphous materials of all sorts, they were 1% high and 2% for 50 bond lengths, and 1% high and 13% for 53 coordination numbers. Between like materials the Tauc gap did no better than predicting no change. There were too few cases to judge dielectric constant κ. No formation energy or thermal conductivity was compared.", "properties": {"density": {"bar": "met", "least_change_taken_as_resolved": "10%"}, "Young's modulus": {"bar": "missed, with an error in a change of 20%, against a bar of 13% and 44% for predicting no change", "least_change_taken_as_resolved": "22%"}, "refractive index": {"bar": "missed, with an error in a change of 11%, against a bar of 3.5% and 22% for predicting no change", "least_change_taken_as_resolved": "13%"}, "mean bond length": {"bar": "missed, with an error in a change of 2.7% among films, against a bar of 2% and 22% for predicting no change", "least_change_taken_as_resolved": "4%"}, "mean coordination number": {"bar": "missed, with an error in a change of 13% (15% among films), against a bar of 10% and 69% for predicting no change", "least_change_taken_as_resolved": "17%"}}, "failed": {"Tauc gap, between like materials": "an error in a change of 29%, against a bar of 9% and 24% for predicting no change"}}, "atoms_in_the_cell": {"In": 12, "Si": 31, "Te": 58}, "density_g_per_cm3": 4.583, "youngs_modulus_gpa": 19.99, "mean_coordination": 2.871, "mean_bond_length_angstrom": 2.604, "formation_energy_ev_per_atom": -0.049, "static_dielectric_constant": 12.484, "refractive_index": 3.119, "tauc_gap_ev": 1.029, "bulk_modulus_gpa": 16.712, "shear_modulus_gpa": 7.685, "electronic_dielectric_constant": 8.975, "hse06_gap_between_levels_at_gamma_ev": 1.059, "failures": [], "structure_from_the_learned_potential": {"cubic_cell_side_angstrom": 15.112, "positions_angstrom": {"In": [[0.261, 14.604, 0.535], [8.174, 8.865, 9.335], [0.571, 5.207, 3.112], [9.577, 7.126, 12.792], [4.077, 6.735, 7.528], [13.35, 10.705, 10.49], [2.2, 1.557, 2.121], [2.49, 13.229, 13.824], [9.078, 12.659, 3.732], [9.763, 4.508, 0.753], [14.298, 5.737, 8.181], [3.781, 11.979, 3.455]], "Si": [[1.075, 8.971, 8.29], [14.134, 1.804, 6.71], [13.043, 7.01, 15.092], [4.68, 9.972, 14.424], [4.409, 4.946, 2.436], [0.268, 7.18, 14.536], [11.107, 9.29, 2.115], [2.414, 9.525, 6.436], [8.294, 12.796, 12.014], [5.995, 13.545, 12.333], [1.879, 15.007, 5.657], [12.266, 11.247, 2.66], [4.485, 10.534, 6.819], [0.571, 1.44, 8.432], [12.328, 8.951, 13.99], [11.605, 14.21, 13.245], [10.297, 10.38, 5.819], [4.14, 1.295, 12.642], [12.347, 3.008, 9.651], [8.17, 1.204, 3.067], [1.756, 12.987, 6.815], [13.94, 10.579, 14.32], [6.216, 7.112, 1.063], [7.675, 4.729, 8.229], [0.187, 12.723, 8.553], [4.064, 6.366, 0.389], [8.523, 2.807, 5.993], [1.529, 3.744, 14.319], [3.845, 4.227, 14.526], [11.563, 14.92, 10.998], [12.331, 7.241, 2.239]], "Te": [[11.306, 13.493, 2.288], [5.355, 9.058, 8.668], [7.509, 5.705, 14.532], [4.563, 11.42, 12.281], [14.563, 11.161, 1.589], [1.6, 1.441, 13.19], [1.866, 6.84, 9.368], [10.966, 5.334, 3.089], [14.181, 7.458, 3.92], [1.891, 7.286, 1.398], [2.795, 1.624, 7.272], [9.042, 5.286, 6.185], [11.812, 5.141, 13.874], [10.13, 1.32, 4.718], [5.743, 10.464, 4.682], [5.002, 2.79, 1.145], [8.906, 1.84, 0.756], [12.315, 8.365, 11.542], [14.182, 4.155, 5.803], [4.802, 3.687, 12.247], [5.331, 14.933, 14.403], [0.798, 5.536, 12.712], [5.239, 4.284, 7.736], [11.937, 1.295, 7.806], [1.182, 10.854, 10.043], [2.85, 3.961, 4.209], [7.032, 14.074, 2.538], [10.055, 9.499, 14.91], [9.411, 13.853, 10.056], [14.825, 3.527, 0.971], [6.62, 9.631, 0.895], [9.123, 12.443, 6.502], [9.09, 9.552, 3.653], [7.852, 6.181, 10.316], [8.201, 10.204, 11.831], [4.051, 12.782, 7.861], [12.798, 0.712, 14.726], [0.538, 14.668, 10.106], [14.666, 0.316, 4.71], [4.899, 15.084, 10.615], [6.483, 2.405, 4.554], [10.976, 2.267, 11.575], [9.43, 13.31, 14.211], [14.954, 3.271, 10.002], [11.758, 5.371, 9.35], [8.238, 2.266, 8.459], [12.717, 10.676, 5.07], [6.476, 6.113, 3.36], [4.128, 7.862, 13.212], [13.652, 12.564, 12.784], [2.756, 7.442, 5.166], [12.825, 12.37, 8.326], [1.267, 11.265, 4.966], [3.842, 14.747, 4.088], [2.947, 11.094, 0.872], [13.82, 8.547, 7.773], [10.267, 8.558, 7.52], [0.825, 9.383, 13.354]]}}, "structure_relaxed_by_dft": {"cubic_cell_side_angstrom": 15.178, "positions_angstrom": {"In": [[0.184, 14.574, 0.55], [8.184, 8.862, 9.389], [0.621, 5.288, 3.033], [9.604, 7.154, 12.732], [4.085, 6.758, 7.47], [13.428, 10.879, 10.664], [2.163, 1.554, 2.176], [2.449, 13.311, 13.776], [9.081, 12.654, 3.724], [9.872, 4.491, 0.757], [14.417, 5.759, 8.246], [3.831, 12.07, 3.469]], "Si": [[1.094, 9.037, 8.338], [14.223, 1.843, 6.77], [13.105, 7.047, 15.153], [4.698, 10.046, 14.511], [4.405, 5.001, 2.479], [0.263, 7.239, 14.618], [11.139, 9.262, 2.132], [2.424, 9.617, 6.481], [8.297, 12.838, 12.026], [5.996, 13.58, 12.411], [1.927, 15.109, 5.726], [12.281, 11.212, 2.678], [4.5, 10.595, 6.866], [0.57, 1.463, 8.515], [12.374, 8.99, 14.058], [11.559, 14.321, 13.299], [10.319, 10.372, 5.831], [4.083, 1.291, 12.761], [12.401, 3.04, 9.709], [8.243, 1.162, 2.999], [1.796, 13.101, 6.887], [13.964, 10.63, 14.412], [6.237, 7.142, 1.062], [7.682, 4.738, 8.15], [0.204, 12.802, 8.603], [4.063, 6.404, 0.424], [8.616, 2.797, 5.923], [1.515, 3.753, 14.4], [3.816, 4.254, 14.64], [11.649, 14.975, 11.037], [12.413, 7.244, 2.244]], "Te": [[11.345, 13.466, 2.288], [5.348, 9.069, 8.697], [7.613, 5.745, 14.649], [4.568, 11.443, 12.333], [14.594, 11.116, 1.633], [1.543, 1.423, 13.305], [1.936, 6.907, 9.409], [11.135, 5.27, 3.088], [14.25, 7.476, 3.949], [1.901, 7.402, 1.417], [2.804, 1.658, 7.364], [9.162, 5.277, 6.16], [11.87, 5.19, 13.911], [10.204, 1.268, 4.649], [5.764, 10.497, 4.73], [5.016, 2.841, 1.184], [8.959, 1.814, 0.692], [12.417, 8.473, 11.593], [14.36, 4.188, 5.863], [4.803, 3.665, 12.375], [5.275, 14.966, 14.476], [0.841, 5.589, 12.791], [5.27, 4.303, 7.515], [12.005, 1.349, 7.821], [1.198, 10.935, 10.09], [2.848, 4.026, 4.243], [7.082, 14.095, 2.467], [10.084, 9.463, 15.005], [9.514, 13.856, 10.093], [14.848, 3.606, 0.956], [6.615, 9.684, 0.925], [9.228, 12.499, 6.514], [9.106, 9.572, 3.645], [7.872, 6.141, 10.26], [8.267, 10.248, 11.864], [4.093, 12.842, 7.919], [12.775, 0.681, 14.831], [0.585, 14.744, 10.171], [14.762, 0.335, 4.788], [4.838, 15.147, 10.741], [6.573, 2.392, 4.485], [10.994, 2.247, 11.589], [9.401, 13.32, 14.239], [15.008, 3.307, 10.093], [11.847, 5.425, 9.421], [8.25, 2.264, 8.385], [12.743, 10.588, 5.084], [6.449, 6.208, 3.399], [4.107, 7.929, 13.34], [13.714, 12.689, 12.932], [2.709, 7.558, 5.164], [12.92, 12.406, 8.377], [1.305, 11.395, 5.037], [3.906, 14.827, 4.165], [2.987, 11.244, 0.862], [13.917, 8.565, 7.809], [10.284, 8.563, 7.558], [0.816, 9.468, 13.447]]}}, "run_times": ["melt and quench on a learned NEP in LAMMPS, and an anneal on PET-MAD-S 1.6, 6 runs (96 to 104 atoms): 879 to 958 s each on 4 vCPUs (AMD EPYC).", "r²SCAN+rVV10 relaxation in VASP, 6 runs (96 to 104 atoms): 585 to 1,510 s each on 16 vCPUs (AMD EPYC, Intel Xeon).", "r²SCAN response to a field in VASP, with no result: 87 s on 16 vCPUs (AMD EPYC).", "r²SCAN+rVV10 elastic constants in VASP, 6 runs (96 to 104 atoms): 825 to 1,290 s each on 16 vCPUs (AMD EPYC, Intel Xeon).", "HSE06 levels in VASP, 4 runs (96 to 104 atoms): 154 to 250 s each on 16 vCPUs (AMD EPYC).", "r²SCAN optical spectrum in VASP, 4 runs (96 to 104 atoms): 390 to 591 s each on 16 vCPUs (AMD EPYC, Intel Xeon).", "r²SCAN response to a field in VASP, 3 runs (96 to 104 atoms): 906 to 2,755 s each on 16 vCPUs (AMD EPYC, Intel Xeon).", "r²SCAN+rVV10 force constants in VASP, 3 runs (96 to 104 atoms): 577 to 833 s each on 16 vCPUs (AMD EPYC, Intel Xeon)."]}